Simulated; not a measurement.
{"formula": "SrBi2Al2O7", "space_group": "R32", "property": "Pockels effect", "method": {"name": "r²SCAN perturbation theory for χ⁽²⁾, the Raman tensors, the Born charges and the vibrations at Γ, in a clamped cell at 0 K and at low optical frequency", "program": "The DFT code, with our own scripts for combining those by Veithen, Gonze and Ghosez's formula", "known_error": "The error of these figures isn't known, since our tests against measurement counted no such run."}, "notes": ["The values leave out spin–orbit coupling.", "The remaining notes are on the crystal's structure and ground state.", "With spin–orbit coupling a gap in r²SCAN is usually too narrow, so it needn't be nearer the real one than the gap without."], "caution": "Some of these results are doubtful; see the notes after them.", "values": {"largest_r_pm_per_V": null, "largest_n3r_pm_per_V": null, "largest_n3r_over_the_permittivity_along_the_field_pm_per_V": null}, "structure": {"cell": {"a": 5.433, "c": 23.368}, "sites": [["Sr", "3a", 0, 0, 0], ["Bi", "6c", 0, 0, 0.2178], ["Al", "6c", 0, 0, 0.4254], ["O", "3b", 0, 0, 0.5], ["O", "18f", 0.0094, 0.3777, 0.0681]], "relaxed_in": "r²SCAN", "starting_structure": "a calculated one from the Open Quantum Materials Database"}, "ground_state": {"method": "r²SCAN", "program": "dft", "energy_above_hull_meV_per_atom": 63, "magnetic_order": "none"}, "notes_on_the_results": {"notes": ["This run failed a check, so its figures are only in these notes, as calculated, and aren't given as values. The polar vibrations' springs are so weak, above all that of the one at 36 cm⁻¹, that an error of 0.06 eV/Å² in the force constants could change the result by more than a quarter. That vibration's kinetic energy is 48% Bi and 44% O.", "The electrons' response keeps r²SCAN's own gap, which is about 3.9 eV on its k-mesh, though a mesh can miss the band edges. The cell is clamped, as above its acoustic resonances, so the part that a piezoelectric strain adds is left out.", "r in pm/V, with its electrons' and its ions' parts in brackets, and x along a and z along c: r₄₁ = −2.53 (0.00, −2.53), r₁₁ = −0.15 (−1.31, +1.16), and symmetry gives the rest.", "The largest coefficient for any polarisation of the light and direction of the field is 2.61 pm/V, for light polarised at θ = 46° from z and φ = 30° from x, and a field along b. The clamped permittivity along that field is 14.2.", "Of that coefficient, taken as positive, the electrons give +0.68 pm/V and the ions +1.93. The ions' largest parts come from the vibrations at 36 cm⁻¹ (+2.48 pm/V, with its kinetic energy 48% on Bi and 44% on O) and 69 cm⁻¹ (−0.78 pm/V, with 47% on O and 46% on Bi). An assumed error of 0.06 eV/Å² in the force constants could change the largest r by about 1.13 pm/V.", "The electrons' refractive index n at low frequency is 1.899 for light polarised across c and 1.755 along it. A field E changes the refractive index n by −n³rE/2.", "The product n³r reaches 16.0 pm/V, for about the same light and field as r.", "The ratio of n³r to the clamped permittivity along the field reaches 1.13 pm/V, for light polarised at θ = 49° from z and φ = 30° from x, and a field at θ = 61° from z and φ = 120° from x. There n is 1.833, the clamped permittivity is 12.4, and r is 2.28 pm/V, of which the electrons give +0.66 pm/V and the ions +1.61. The ions' largest parts come from the vibrations at 36 cm⁻¹ (+2.05 pm/V, with its kinetic energy 48% on Bi and 44% on O) and 69 cm⁻¹ (−0.68 pm/V, with 47% on O and 46% on Bi). An assumed error of 0.06 eV/Å² in the force constants could change the r in the largest n³r over the permittivity by about 0.94 pm/V.", "The remaining notes are on the crystal's structure and ground state.", "Without spin–orbit coupling, a wide gap in r²SCAN of an oxide of Bi is typically within about 10% of the measured edge of absorption."]}, "run_times": {"this_property": ["r²SCAN DFPT Raman tensors and χ⁽²⁾ with their ground state (12 atoms, 3×3×3 k-mesh, 4×4×4 k-mesh for the density and further k-points of its own for the field's response): 37 s on 16 vCPUs (AMD EPYC).", "r²SCAN DFPT Γ-point phonons, permittivity and Born charges with their ground state (12 atoms, 49 k-points, further k-points of its own for the field's response): 17 s on 16 vCPUs (AMD EPYC).", "Together these used 14 vCPU-minutes."]}}